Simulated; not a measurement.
{"formula": "Fe5Si", "space_group": "Cmmm", "property": "magnetocrystalline anisotropy and orbital moments", "method": {"name": "r²SCAN with spin–orbit coupling, in the projected form, by second variation, summed by tetrahedra", "program": "dft", "known_error": "On 20 ferromagnetic metals in our tests, given their measured structures and orders, it had the measured easy direction for 16 and the anisotropy constant within a factor of two for 10, but another order can reverse its sign. r²SCAN has no unique form for spins that can tilt. On 60 random magnets with small cells, in the DFT code but with smearing, older PAW data and coarser k-meshes, the spin–orbit part in its multicollinear form, which we trust less, differed from the projected form's by a median of 21%, and had the other sign for 6. In the projected form, second variation came within 10% of self-consistent runs for 56 of the 58 of those that had both."}, "notes": ["Spin–orbit coupling is added to the collinear state by second variation. In r²SCAN the spin moments within atomic spheres are Fe1 2.39, Fe2 2.74, Fe3 2.65, Si −0.14 μB.", "The anisotropy field is 2K/M, the magnetic hardness is √(K/μ₀M²), and the bound on the energy product is for a coercivity as large as that field.", "The anisotropy is for 0 K, and includes the dipolar energy. We haven't tested the orbital moments against measurements.", "An element's sites are numbered as they come in the structure.", "The remaining notes are on the crystal's structure and ground state.", "r²SCAN puts the magnetic metals Cr, Fe and Co too low in energy beside many of their compounds, so one that has been made can seem unstable, most of all where that element is among its competing phases.", "r²SCAN can give a metal moments that are too large, or that the real one lacks, and can choose the wrong order."], "caution": "The crystal's structure or ground state is in some doubt; see the notes after the results.", "structure": {"cell": {"a": 3.024, "b": 11.696, "c": 3.921}, "sites": [["Fe", "2a", 0, 0, 0], ["Fe", "4i", 0, 0.3359, 0], ["Fe", "4j", 0, 0.1657, 0.5], ["Si", "2c", 0.5, 0, 0.5]], "relaxed_in": "r²SCAN", "starting_structure": "a calculated one from the Alexandria database"}, "values": {"anisotropy_constant_MJ_per_m3": 0.86, "anisotropy_energy_meV_per_magnetic_atom": 0.074, "easy_axis": "a", "hard_axis": "b", "direction_is_clear_of_the_k_point_error": true, "anisotropy_field_T": 1.0, "magnetic_hardness_parameter": 0.49, "bound_on_the_energy_product_kJ_per_m3": 876, "spin_magnetisation_T": 2.1, "orbital_moments_μB": {"spins along a": {"Fe1": 0.065, "Fe2": 0.053, "Fe3": 0.067, "Si": -0.002}, "spins along c": {"Fe1": 0.052, "Fe2": 0.052, "Fe3": 0.057, "Si": -0.002}}}, "ground_state": {"method": "r²SCAN", "program": "dft", "energy_above_hull_meV_per_atom": 35, "magnetic_order": "ferromagnetic"}, "notes_on_the_results": {"notes": ["The easiest direction is a. Spins along c cost 0.074 meV per magnetic atom more, and along b, the hardest, 0.127. The barrier between the first two is K = 0.86 MJ/m³, to within about 0.07 from the k-points and how they are summed.", "In meV per magnetic atom, the energy along c less that along a is made of +0.058 from spin–orbit coupling in second variation with smearing, +0.012 from removing the smearing and +0.004 from the dipolar fields between the atoms (without a sample's shape). Half the change in each element's spin–orbit energy is Fe +0.058, Si −0.001. That splits what two elements cause together equally between them, and would add up to the first part if second order were exact.", "Orbital moments are means over a site's atoms, projected on orthogonalised (Löwdin) atomic orbitals, in second variation, and positive where parallel to the atom's spin.", "The dipolar part is summed over the spin density of the run without spin–orbit coupling. It leaves out each atom's field on itself, taking an atom to be all the points that lie nearest to it.", "In its projected form, r²SCAN sees the spin density only along the direction that is being tested, so a tilt of the spins away from that direction has no exchange field.", "The finest k-mesh has 15,552 points. The directions' energies are summed on it by tetrahedra, which have no smearing but converge more slowly with the k-mesh. The density, the spin and orbital moments and the elements' shares have a Gaussian smearing of 0.1 eV. The PAW data and the cutoff, of 561 eV, are the defaults of the DFT code.", "The remaining notes are on the crystal's structure and ground state.", "Another structure of this formula, one from Alexandria in space group P-3m1, lies 34 meV per atom below the crystal."]}, "run_times": {"this_property": ["r²SCAN single point (6 atoms, 576 k-points, spin-polarised): 14 s on 4 vCPUs (Intel Xeon).", "NumPy and SciPy, dipolar sum over the spin density: 2 s on 4 vCPUs (Intel Xeon).", "r²SCAN single point with force-theorem magnetic anisotropy, continued from the converged state, 2 runs (6 atoms, 576 k-points, spin-polarised): 2.3 min (4,608-point k-mesh for the non-self-consistent bands) and 4.9 min (15,552-point k-mesh for the non-self-consistent bands) on 4 vCPUs (Intel Xeon).", "Together these used 30 vCPU-minutes."]}}